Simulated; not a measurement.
{"formula": "Tl2AgCeCl6", "space_group": "P2_1/c", "property": "Bader charges", "method": {"name": "r²SCAN+U (U = 1 eV on Ce), with Bader's analysis of the density", "program": "our DFT code", "known_error": "In our tests on over 100 crystals, our DFT code's and VASP's mean charges of an element differed by 0.01 e in the median, and by about 0.3 e at most, in perchlorates, where our DFT code's match a calculation with all the electrons."}, "notes": ["A Bader charge is not an oxidation state: in a salt it's usually smaller, and in an alloy it also counts how the atoms share the space.", "Our own script averages the atoms' charges, and gives any maximum of the density on a bond between two like atoms of a non-metal or metalloid to those atoms.", "The values leave out spin–orbit coupling.", "The remaining notes are on the crystal's structure and ground state.", "In our tests on UO₂, CeO₂ and CeF₃, the gap in r²SCAN+U was about 1 to 3 eV too narrow (against the measured gaps in Chen and Kaltsoyannis, J. Phys. Chem. C 126, 11426, 2022; Lukens et al., Chemical Science, 2023; and Itoh et al., Journal of Luminescence, 2009).", "r²SCAN+U can choose the wrong magnetic order, or give one to a crystal that really has none."], "caution": "The crystal's structure or ground state is in some doubt; see the notes after the results.", "values": {"mean_charges_e": {"Tl": 0.78, "Ag": 0.66, "Ce": 2.08, "Cl": -0.71}, "mean_basin_volumes_Å3": {"Tl": 32.3, "Ag": 19.6, "Ce": 19.9, "Cl": 32.2}}, "structure": {"cell": {"a": 7.292, "b": 7.739, "c": 12.68, "beta": 123.79}, "sites": [["Tl", "4e", 0.2211, 0.075, 0.7471], ["Ag", "2a", 0, 0, 0], ["Ce", "2d", 0.5, 0, 0.5], ["Cl", "4e", 0.1429, 0.1936, 0.4528], ["Cl", "4e", 0.2612, 0.6991, 0.4519], ["Cl", "4e", 0.3474, 0.0222, 0.2465]], "relaxed_in": "r²SCAN+U (U = 1 eV on Ce)", "starting_structure": "a calculated one from the Alexandria database"}, "ground_state": {"method": "r²SCAN+U", "program": "our DFT code", "energy_above_hull_meV_per_atom": 34, "magnetic_order": "ferromagnetic", "kind_of_order_is_decided_in_this_method": false}, "notes_on_the_results": {"notes": ["The remaining notes are on the crystal's structure and ground state.", "The magnetic order is undecided, since the lowest states are too close to rank with confidence. The spins lie 7.3 Å or more apart and hardly couple, so they would be paramagnetic at all but the lowest temperatures."]}, "run_times": {"this_property": ["Our DFT code, r²SCAN+U single point with Bader charges (20 atoms, 72 k-points, spin-polarised): 2.2 min on 16 vCPUs (Intel Xeon)."]}}